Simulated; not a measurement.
{"formula": "MnAgAuZn", "space_group": "F-43m", "property": "optical response and colour of a metal", "method": {"name": "r²SCAN", "program": "dft", "known_error": "In our tests on 21 metals, its reflectance near 633 nm missed the measured one by 4 percentage points in the median, but by 19 to 28 in copper, TiN and AuAl₂, and in an earlier test by 38 in VN."}, "notes": ["The spectrum is that of independent particles, without local fields or spin–orbit coupling. The free electrons' damping isn't calculated, but taken as 0.1 eV. The transitions between bands are smeared by 0.1 eV, and their lifetimes, which would smooth peaks and dips, are left out.", "A reflectance is a flat surface's at normal incidence, and the colour is that of its mirror reflection in daylight. They and ε are means over polarisations. The film is free-standing and has that mean ε, and the sunlight is AM1.5G. The sphere is far smaller than the wavelength, and a value for a range is a mean over photon energy. The dip is the lowest clear local minimum from 390 to 750 nm, and its place is only rough.", "r²SCAN puts the filled d bands of Ag and Au too high, so any transitions from them begin too low, in a true metal by some tenths of an eV. These are the figures of the magnetic order that is given, and can change much with that order. The plasma energy and colour can be far off if the moments are false.", "The lowest plasmon is taken as the first energy at which ε₁ rises through zero with an ε₂ under 2, or under 5 if that zero is sharp.", "The remaining notes are on the crystal's structure and ground state.", "r²SCAN can give a metal moments that are too large, or that the real one lacks, and can choose the wrong order."], "structure": {"cell": {"a": 6.343}, "sites": [["Mn", "4a", 0, 0, 0], ["Ag", "4c", 0.25, 0.25, 0.25], ["Au", "4d", 0.75, 0.75, 0.75], ["Zn", "4b", 0.5, 0.5, 0.5]], "relaxed_in": "r²SCAN", "starting_structure": "a calculated one from the Alexandria database"}, "values": {"unscreened_plasma_energy_of_free_electrons_eV": 7.73, "lowest_plasmon_eV": null, "interband_onset_eV": null, "reflectance_percent": {"450 nm": 37, "550 nm": 72, "633 nm": 84, "650 nm": 85}, "permittivity_at_633_nm": {"ε1": -13, "ε2": 4.9}, "dip_in_reflectance": {"wavelength_nm": 420, "reflectance_percent": 32}, "interband_ε2": {"0.5 eV": 66, "0.75 eV": 19, "1 eV": 17, "1.25 eV": 21, "1.5 eV": 8.0, "2 eV": 4.0, "3 eV": 6.8, "5 eV": 6.8}, "plasmonic_quality_−ε1/ε2_at_633_nm": 2.6, "colour_CIELAB": {"L*": 87, "a*": 2, "b*": 32, "C*": 33}, "sunlight_absorbed_by_an_opaque_piece_percent": 23, "daylight_through_a_10_nm_film_percent": 56, "absorption_of_a_small_sphere_in_water_um2_per_um3": {"400 to 700 nm": 32, "700 to 1350 nm": 1.9}, "mean_interband_ε2_from_800_to_2500_nm": 21}, "ground_state": {"method": "r²SCAN", "program": "dft", "energy_above_hull_meV_per_atom": 45, "magnetic_order": "ferromagnetic"}, "notes_on_the_results": {"notes": ["The mean ε₁ first rises through zero at 2.86 eV, but with an ε₂ of 6.1 that is too damped to count as a plasmon. The mean ε has no plasmon up to 24 eV.", "Up to 8 eV, the mean ε₂ of the transitions between bands has local peaks of 25 at 1.2 eV and 11 at 3.4 eV. It is already over 1 at 0.3 eV, the lowest energy that is looked at, so no onset is given.", "Between 0.5 and 5 eV, a small sphere of it in water absorbs with its most prominent peak at 2.40 eV, where its cross-section for each volume is 61 μm² per μm³ and ε is −4.0 + 4.1i. The sphere's plasmon needs ε₁ near −3.5 and a small ε₂."]}, "run_times": {"this_property": ["r²SCAN single point with independent-particle optics (4 atoms, 16×16×16 k-mesh, 61 bands, k·p interpolation between the k-points, spin-polarised): 2.5 min on 4 vCPUs (Intel Xeon)."]}}